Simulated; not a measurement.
{"formula": "Rb2MnSe2", "space_group": "Ibam", "property": "relaxed structure and formation energy", "method": {"name": "r²SCAN+rVV10", "program": "dft", "known_error": "On compounds with a large volume per atom in our tests, it missed measured formation enthalpies by 0.06 eV per atom and volumes by 1.7% on average. Its competing phases and elements may have used any of our builds. Put on one zero, their energies agreed within 0.13 meV per atom in nine of ten, but about one magnetic run in fifty ended in another state."}, "notes": ["A learned potential took the relaxation's first steps, and DFT finished it. No distortion of lower symmetry was looked for, except any that an order of spins or orbitals brings, so the crystal may be unstable against one.", "The hull is built from a list of measured and predicted phases of these elements, in the same method. Most of those were relaxed by a learned potential and then loosely by DFT, which in a few left the potential's cell as it was.", "In our tests the cohesive energies of 22 transition metals missed by 0.4 eV per atom on average, and a compound carries its elements' errors in proportion.", "The formation energy is relative to bcc Rb, antiferromagnetic δ-Mn (lower in r²SCAN+rVV10 than its usual form) and trigonal Se.", "Our list of phases has no other structure of this formula, so none was compared.", "Without a U, the gap in r²SCAN+rVV10 of a compound with moments on an open d shell can be several times too narrow.", "r²SCAN+rVV10 can choose the wrong magnetic order, or give one to a crystal that really has none."], "values": {"formation_energy_eV_per_atom": -1.282, "energy_above_hull_meV_per_atom": 0, "cohesive_energy_eV_per_atom": 3.39, "band_gap_eV": 2.46, "gap_is_direct": false, "least_direct_gap_eV": 2.59, "density_g_per_cm3": 3.96, "volume_Å3_per_atom": 32.16, "magnetic_order": "antiferromagnetic", "kind_of_order_is_decided_in_this_method": true, "net_moment_μB_per_formula_unit": 0.0, "dimensions_of_bonding": 3, "is_polar": false, "nearest_neighbours_Å": {"Mn–Se": 2.54, "Rb–Se": 3.44}, "neighbours": {"Rb": "6 Se at 3.44 to 3.88 Å and 2 Mn at 3.56 Å [RbSe₆ octahedron, uneven bonds, angles 63 to 106°]", "Mn": "4 Se at 2.54 Å [MnSe₄ tetrahedron, angles 101 to 115°]", "Se": "2 Mn at 2.54 Å (79° apart) and 6 Rb at 3.44 to 3.88 Å"}, "shortest_distances_of_other_pairs_Å": {"Mn–Mn": 3.23}, "lowest_mixture_of_other_formulas": [{"formula": "Rb6MnSe4", "space_group": "P6_3mc", "share_of_atoms": 0.55, "formation_energy_eV_per_atom": -1.285, "structure_is_by_analogy": true}, {"formula": "Rb2Mn3Se4", "space_group": "Ibam", "share_of_atoms": 0.45, "formation_energy_eV_per_atom": -1.199, "structure_is_from": "the Materials Project"}], "energy_above_that_mixture_meV_per_atom": -36}, "measured": ["Measured at an unlisted temperature: a = 7.352 Å, b = 13.711 Å and c = 6.574 Å (Bronger et al., Zeitschrift für anorganische und allgemeine Chemie 574, 99, 1989; COD 1539895). The relaxed volume is 3.0% smaller. In the measured cell, the relaxed fractional coordinates put every atom within 0.02 Å of its measured place.", "Measured: volume 33.13 Å³/atom (diffraction)."], "structure": {"cell": {"a": 7.274, "b": 13.673, "c": 6.466}, "sites": [["Rb", "8j", 0.1624, 0.3532, 0], ["Mn", "4a", 0, 0, 0.25], ["Se", "8j", 0.1888, 0.1023, 0]], "relaxed_in": "r²SCAN+rVV10", "before_relaxation": {"source": "a measured one from the Crystallography Open Database", "space_group": "Ibam", "cell": {"a": 7.352, "b": 13.711, "c": 6.574}, "sites": [["Rb", "8j", 0.1607, 0.3525, 0], ["Mn", "4a", 0, 0, 0.25], ["Se", "8j", 0.1902, 0.1025, 0]]}}, "notes_on_the_results": {"notes": ["Through its 4 Se, Mn shares edges with 2 Mn. That count leaves out Rb.", "The relaxed crystal is itself among the listed phases, one from the Materials Project, and the Materials Project or the COD lists a sample in its space group.", "The band gap is indirect, from a point near k = (0, 0, 0.4) to Γ. The least direct gap lies at Γ. Here k is in the reciprocal axes of the conventional cell."]}, "run_times": {"relaxation_and_ground_state": ["r²SCAN+rVV10 single point, 7 runs (spin-polarised): from 13 s (10 atoms, 48 k-points, light settings) to 22 s (20 atoms, 16 k-points, light settings) on 4 vCPUs (AMD EPYC), summing to 2.0 min.", "r²SCAN+rVV10 single point, 6 runs (spin-polarised): from 9 s (20 atoms, 16 k-points, light settings) to 18 s (10 atoms, 135 k-points) on 16 vCPUs (AMD EPYC), summing to 73 s.", "r²SCAN+rVV10 relaxation, 2 runs (10 atoms, 32 k-points, spin-polarised, 5 steps): 14 to 15 s each on 16 vCPUs (AMD EPYC).", "r²SCAN+rVV10 single point with band energies, 2 runs (10 atoms, 135 k-points, spin-polarised): 15 s (bands at 11 k-points) and 24 s (bands at 61 k-points) on 16 vCPUs (AMD EPYC).", "Together these used 46 vCPU-minutes."]}}